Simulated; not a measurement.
{"material": "amorphous SiO₂/largely crystalline HfO₂ with an oxide layer of 75% Na and 25% In", "family": "dipole layers between amorphous silica and largely crystalline hafnia", "design": {"dopant": "In", "codopant": "Na", "share": 75}, "added_cations_1e14_per_cm2": {"In": 1.81, "Na": 5.44}, "method": "Learned potentials made this structure. NEP89 quenched the two films, and PET-MAD relaxed them, and then, with every mass set to 25 u, melted the middle of the stack at 5000 K, held it at 3200 K for 4.5 ps, cooled it to 1400 K in 9 ps and then to 100 K, and relaxed it. r²SCAN at 500 eV (PAW, Γ point, dipole correction) then relaxed it for up to 12 steps, towards 0.12 eV/Å. Atoms tagged 0 stayed where the potentials put them, and those tagged 2 moved as one body. The undoped stacks' and crystalline oxides' values were calculated beforehand in the DFT code, with the same PAW files. A threshold shift is the vacuum step of a blank, which is the same stack with a layer of HfO₂, less this stack's.", "check_against_measurements": "This method missed its check: for six elements, differences between mean shifts were 0.32 V off, where 0.25 was allowed and predicting no change gives 0.44. That supports a large change's direction, and not its size. The other quantities are unchecked. No measured shift was compared for In. No measured shift was compared for Na.", "limits": "There is no silicon channel, gate metal or fixed charge, and the layer was put at the interface by hand. The potentials have no explicit long-range electrostatics. PET-MAD's energies favour large dipoles more than r²SCAN's do, so it probably exaggerates differences between layers. The slab's free faces can set its gap. The melt's height is fixed by an assumed volume for each oxide, which the added thickness mostly repeats.", "note": "This is one small glass. Its step scatters from glass to glass by 0.6 to 1.2 V, depending on the layer, so only the mean of many is a prediction. A state's shares are as the DFT code divides it among the atoms, and another division would give other shares.", "zero_of_the_shifts": "The blank only adds HfO₂ to HfO₂, which should shift nothing, yet its vacuum step lies 0.26 ± 0.05 V from that of the stack with no layer, for an unknown cause. So the zero of these shifts is unsure by about that much, and those from the blank were mostly more negative than the measured ones.", "threshold_shift_of_all_cells_V": {"mean": -1.382, "standard_error": 0.087, "cells": 126, "mean_from_the_stack_with_no_layer": -1.115}, "r2SCAN": {"vacuum_step_hafnia_less_silica_eV": -0.472, "slab_gap_eV": 3.139, "highest_filled_state_shares": {"O": 0.93, "Si": 0.0, "Hf": 0.06, "Na": 0.01, "In": 0.0}, "lowest_empty_state_shares": {"O": 0.53, "Si": 0.04, "Hf": 0.06, "Na": 0.05, "In": 0.33}, "threshold_shift_V": -1.188, "largest_force_left_eV_per_angstrom": 0.101, "dopants": {"In": {"effective_coordination_number": 4.23, "oxygen_bond_angstrom": 2.099, "share_of_its_oxygens_on_Si": 0.14, "share_of_its_oxygens_on_Hf": 0.86}, "Na": {"effective_coordination_number": 4.27, "oxygen_bond_angstrom": 2.372, "share_of_its_oxygens_on_Si": 0.28, "share_of_its_oxygens_on_Hf": 0.8}}, "Si_O_Si_bridges": 47, "oxygens_on_one_Si": 3, "O_O_bonds": 0}, "structure_from_the_learned_potentials": {"cell_angstrom": [10.5, 10.5, 28.0], "elements": "O O O O O O Si O O O O Si O Si O O O O O O Si Si O O O Si O O Si Si O O Si O O O Si Si O O O Si O Si O Si O O O O O Si Si Si O O Si Si O Si O Si O Si O O O Si O O O Si O Hf Hf O O Hf O Hf Hf O O Hf O O Hf O O O O O Hf Hf Hf O O O O O O Hf O Hf O O O Hf O Hf O Hf Hf Hf O O Hf O O O O O O Hf O O O O O O O O Hf O O O Hf Hf O O Hf Hf O O Na In O Na O O Na Na O Na O Na In O", "tags": "01110010100100101010101110010100001011001011010001100111001001001101110112221122112222222111111122212222122211122111112121111222112112212122211111111111111111", "positions_angstrom": [[5.513, 0.102, 5.365], [9.495, 0.607, 9.534], [9.715, 8.745, 10.671], [6.251, 7.132, 10.127], [1.048, 9.253, 6.128], [4.401, 6.578, 8.253], [4.405, 3.569, 9.544], [0.268, 1.223, 5.324], [5.642, 0.974, 12.385], [9.171, 1.807, 7.31], [7.974, 6.078, 5.195], [5.942, 2.625, 12.18], [6.774, 4.021, 6.174], [9.333, 6.546, 7.937], [6.734, 4.08, 11.593], [2.059, 8.61, 8.442], [8.03, 10.418, 11.753], [5.366, 3.629, 8.255], [9.198, 6.483, 9.527], [2.837, 3.448, 8.815], [5.096, 7.697, 9.145], [8.251, 4.642, 5.974], [4.389, 4.946, 10.516], [7.977, 7.307, 11.959], [4.772, 3.672, 12.908], [6.03, 10.327, 8.379], [4.247, 4.987, 6.211], [6.292, 0.048, 9.938], [10.263, 1.562, 8.462], [2.444, 8.556, 10.034], [8.074, 7.434, 7.382], [4.642, 2.486, 5.956], [9.298, 1.867, 5.69], [9.106, 3.44, 5.252], [10.487, 0.369, 11.965], [2.879, 0.58, 5.864], [6.416, 10.361, 11.534], [1.324, 6.004, 11.667], [4.71, 0.629, 7.838], [7.489, 8.835, 5.269], [2.002, 0.624, 13.416], [4.408, 0.924, 6.248], [1.89, 7.206, 10.733], [1.612, 0.623, 11.85], [7.22, 0.104, 7.325], [5.306, 4.855, 11.861], [5.75, 8.758, 8.142], [9.016, 5.047, 7.363], [2.831, 7.26, 6.308], [1.97, 2.0, 11.028], [2.091, 9.879, 10.894], [1.318, 0.357, 6.244], [1.547, 7.996, 7.034], [1.656, 3.236, 9.985], [1.778, 5.932, 13.199], [1.486, 4.58, 10.89], [7.268, 7.373, 5.949], [4.265, 6.544, 6.631], [5.927, 8.927, 12.127], [5.257, 3.793, 6.643], [1.049, 0.831, 7.781], [6.383, 7.443, 11.7], [5.643, 7.14, 5.989], [7.098, 10.354, 5.713], [5.023, 2.506, 10.606], [4.054, 8.452, 10.109], [0.276, 7.023, 7.317], [9.411, 10.324, 10.916], [5.562, 6.321, 12.542], [0.27, 2.9, 9.216], [8.124, 0.929, 5.052], [9.251, 7.218, 10.934], [9.242, 2.626, 15.622], [0.485, 1.894, 22.518], [0.485, 7.149, 22.516], [5.738, 3.047, 22.939], [0.396, 10.331, 16.988], [5.899, 3.43, 17.604], [9.239, 8.299, 22.941], [9.236, 9.734, 21.412], [0.658, 0.778, 18.721], [4.011, 4.252, 17.357], [2.23, 8.297, 22.942], [7.485, 7.15, 22.521], [7.484, 0.645, 20.931], [3.984, 0.645, 20.929], [2.235, 4.483, 21.419], [5.736, 8.298, 22.948], [9.236, 5.856, 22.889], [0.219, 2.614, 18.013], [2.618, 1.826, 18.276], [2.116, 4.605, 19.214], [5.939, 8.822, 17.383], [0.49, 6.225, 18.834], [7.423, 0.781, 18.9], [9.816, 7.71, 18.196], [7.488, 3.371, 21.125], [3.985, 5.896, 20.934], [0.488, 5.888, 20.936], [2.118, 4.769, 15.544], [0.487, 3.362, 21.127], [3.984, 7.147, 22.52], [5.732, 0.607, 22.886], [2.234, 9.732, 21.411], [7.36, 4.68, 16.916], [0.485, 8.612, 21.118], [2.238, 5.854, 22.891], [5.737, 4.487, 21.415], [9.345, 5.384, 14.42], [3.963, 0.516, 18.769], [9.199, 10.477, 14.897], [5.735, 9.735, 21.417], [9.239, 4.485, 21.418], [9.15, 3.858, 17.45], [0.244, 5.18, 17.04], [9.366, 4.84, 19.233], [2.0, 3.584, 17.199], [5.879, 9.753, 19.223], [2.233, 3.044, 22.947], [1.883, 2.132, 15.75], [3.986, 3.37, 21.13], [0.219, 2.726, 13.396], [5.858, 2.161, 15.997], [3.912, 5.767, 18.78], [5.21, 7.135, 18.01], [9.234, 0.604, 22.885], [3.986, 8.618, 21.132], [0.484, 0.638, 20.933], [5.527, 1.794, 18.816], [9.275, 10.43, 19.233], [7.484, 5.897, 20.937], [7.857, 2.539, 18.224], [9.355, 8.935, 16.684], [9.236, 3.046, 22.944], [5.733, 5.856, 22.889], [2.295, 6.983, 18.365], [7.486, 1.901, 22.514], [0.646, 5.952, 14.996], [7.484, 8.619, 21.13], [2.234, 0.602, 22.883], [3.984, 1.897, 22.515], [0.409, 1.332, 14.764], [4.308, 9.927, 17.006], [2.222, 9.975, 19.288], [7.285, 6.102, 15.246], [7.588, 1.287, 15.38], [10.245, 6.38, 11.849], [2.177, 8.803, 17.177], [7.256, 2.432, 13.353], [7.509, 10.354, 17.111], [9.402, 8.728, 13.517], [2.483, 3.621, 13.585], [0.073, 7.847, 15.436], [7.406, 6.228, 18.761], [5.645, 4.657, 19.31], [3.927, 1.085, 15.162], [8.902, 3.597, 13.622], [7.488, 8.012, 16.319]]}, "structure_after_r2SCAN": {"cell_angstrom": [10.5, 10.5, 28.0], "elements": "O O O O O O Si O O O O Si O Si O O O O O O Si Si O O O Si O O Si Si O O Si O O O Si Si O O O Si O Si O Si O O O O O Si Si Si O O Si Si O Si O Si O Si O O O Si O O O Si O Hf Hf O O Hf O Hf Hf O O Hf O O Hf O O O O O Hf Hf Hf O O O O O O Hf O Hf O O O Hf O Hf O Hf Hf Hf O O Hf O O O O O O Hf O O O O O O O O Hf O O O Hf Hf O O Hf Hf O O Na In O Na O O Na Na O Na O Na In O", "tags": "01110010100100101010101110010100001011001011010001100111001001001101110112221122112222222111111122212222122211122111112121111222112112212122211111111111111111", "positions_angstrom": [[5.513, 0.102, 5.365], [9.484, 0.559, 9.473], [9.746, 8.731, 10.692], [6.279, 7.142, 10.111], [1.048, 9.253, 6.128], [4.401, 6.578, 8.253], [4.403, 3.572, 9.543], [0.268, 1.223, 5.324], [5.754, 1.051, 12.389], [9.171, 1.807, 7.31], [7.974, 6.078, 5.195], [6.09, 2.704, 12.066], [6.774, 4.021, 6.174], [9.333, 6.546, 7.937], [6.754, 4.213, 11.427], [2.059, 8.61, 8.442], [8.075, 10.414, 11.723], [5.366, 3.629, 8.255], [9.185, 6.484, 9.52], [2.837, 3.448, 8.815], [5.109, 7.691, 9.145], [8.251, 4.642, 5.974], [4.337, 4.941, 10.52], [7.993, 7.292, 11.959], [4.92, 3.685, 12.871], [6.03, 10.327, 8.379], [4.247, 4.987, 6.211], [6.306, 0.062, 9.93], [10.263, 1.562, 8.462], [2.467, 8.549, 10.006], [8.074, 7.434, 7.382], [4.642, 2.486, 5.956], [9.298, 1.867, 5.69], [9.106, 3.44, 5.252], [10.544, 0.429, 11.861], [2.879, 0.58, 5.864], [6.464, 10.401, 11.527], [1.361, 6.005, 11.552], [4.71, 0.629, 7.838], [7.489, 8.835, 5.269], [2.115, 0.547, 13.315], [4.408, 0.924, 6.248], [1.86, 7.174, 10.567], [1.667, 0.626, 11.778], [7.22, 0.104, 7.325], [5.331, 4.902, 11.821], [5.75, 8.758, 8.142], [9.016, 5.047, 7.363], [2.831, 7.26, 6.308], [2.069, 1.975, 10.94], [2.11, 9.864, 10.84], [1.318, 0.357, 6.244], [1.547, 7.996, 7.034], [1.663, 3.216, 9.962], [1.961, 6.03, 13.016], [1.456, 4.561, 10.831], [7.268, 7.373, 5.949], [4.265, 6.544, 6.631], [5.966, 8.963, 12.108], [5.257, 3.793, 6.643], [1.049, 0.831, 7.781], [6.4, 7.471, 11.685], [5.643, 7.14, 5.989], [7.098, 10.354, 5.713], [5.103, 2.514, 10.563], [4.072, 8.429, 10.121], [0.276, 7.023, 7.317], [9.447, 10.32, 10.884], [5.541, 6.372, 12.511], [0.255, 2.885, 9.23], [8.124, 0.929, 5.052], [9.266, 7.208, 10.931], [9.463, 2.678, 15.366], [0.784, 2.016, 22.155], [0.784, 7.271, 22.153], [6.037, 3.169, 22.577], [0.722, 10.545, 16.585], [6.184, 3.552, 17.267], [9.538, 8.42, 22.578], [9.535, 9.856, 21.049], [0.974, 0.922, 18.386], [4.311, 4.367, 17.035], [2.529, 8.418, 22.579], [7.784, 7.272, 22.158], [7.784, 0.766, 20.569], [4.283, 0.766, 20.567], [2.534, 4.605, 21.056], [6.035, 8.42, 22.586], [9.535, 5.978, 22.527], [0.504, 2.736, 17.682], [2.902, 1.949, 17.968], [2.421, 4.736, 18.877], [6.2, 8.949, 17.017], [0.781, 6.361, 18.517], [7.688, 0.916, 18.553], [10.068, 7.833, 17.948], [7.788, 3.493, 20.762], [4.284, 6.018, 20.571], [0.787, 6.009, 20.574], [2.437, 4.978, 15.315], [0.786, 3.483, 20.764], [4.284, 7.269, 22.158], [6.031, 0.728, 22.523], [2.533, 9.854, 21.048], [7.639, 4.803, 16.583], [0.784, 8.733, 20.755], [2.537, 5.976, 22.528], [6.036, 4.609, 21.052], [9.621, 5.431, 14.284], [4.244, 0.621, 18.41], [9.421, 10.533, 14.656], [6.034, 9.857, 21.054], [9.538, 4.607, 21.056], [9.413, 3.982, 17.134], [0.516, 5.292, 16.761], [9.649, 4.957, 18.904], [2.297, 3.728, 16.903], [6.152, 9.854, 18.857], [2.532, 3.165, 22.585], [2.192, 2.302, 15.448], [4.285, 3.492, 20.767], [0.493, 2.738, 13.198], [6.133, 2.29, 15.66], [4.209, 5.894, 18.426], [5.476, 7.26, 17.616], [9.533, 0.726, 22.522], [4.285, 8.74, 20.769], [0.784, 0.759, 20.57], [5.803, 1.9, 18.461], [9.573, 10.51, 18.786], [7.783, 6.019, 20.574], [8.132, 2.687, 17.95], [9.606, 9.123, 16.492], [9.535, 3.168, 22.582], [6.032, 5.978, 22.526], [2.57, 7.105, 17.99], [7.785, 2.022, 22.151], [0.895, 6.106, 14.826], [7.783, 8.74, 20.767], [2.533, 0.724, 22.52], [4.283, 2.018, 22.152], [0.657, 1.369, 14.665], [4.583, 10.064, 16.628], [2.512, 10.083, 18.918], [7.546, 6.225, 14.935], [7.809, 1.352, 15.015], [10.282, 6.355, 11.806], [2.462, 8.916, 16.732], [7.53, 2.521, 13.026], [7.751, 10.493, 16.773], [9.524, 8.701, 13.441], [2.646, 3.692, 13.471], [0.344, 8.002, 15.248], [7.703, 6.369, 18.403], [5.942, 4.798, 18.955], [4.193, 1.217, 14.835], [9.217, 3.659, 13.402], [7.809, 8.146, 16.006]]}, "run_times": ["melt and quench of 2 cells with the learned potential PET-MAD, 64 runs (158 atoms): 2,750 to 7,012 s each on 4 vCPUs (AMD EPYC, Intel Xeon).", "r²SCAN relaxation, 126 runs (158 atoms): 117 to 786 s each on 16 vCPUs (AMD EPYC, Intel Xeon).", "HSE06 single point, 4 runs (158 atoms): 365 to 646 s each on 16 vCPUs (AMD EPYC)."]}